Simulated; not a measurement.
{"material": "amorphous SiO₂/largely crystalline HfO₂ with an oxide layer of 75% Ho and 25% Ge", "family": "dipole layers between amorphous silica and largely crystalline hafnia", "design": {"dopant": "Ho", "codopant": "Ge", "share": 25}, "added_cations_1e14_per_cm2": {"Ge": 1.81, "Ho": 5.44}, "method": "Learned potentials made this structure. NEP89 quenched the two films, and PET-MAD relaxed them, and then, with every mass set to 25 u, melted the middle of the stack at 5000 K, held it at 3200 K for 4.5 ps, cooled it to 1400 K in 9 ps and then to 100 K, and relaxed it. r²SCAN in our DFT code at 500 eV (PAW, Γ point, dipole correction) then relaxed it for up to 12 steps, towards 0.12 eV/Å. Atoms tagged 0 stayed where the potentials put them, and those tagged 2 moved as one body. The undoped stacks' and crystalline oxides' values were calculated beforehand in our DFT code, with the same PAW files. A threshold shift is the vacuum step of a blank, which is the same stack with a layer of HfO₂, less this stack's. The learned potential is poor for open 4f shells, so it melted Y in place of Ho, and only the DFT relaxation tells the two apart. There Ho is trivalent, with its 4f electrons held in the core, so their levels are left out of the gap.", "check_against_measurements": "This method missed its check: for six elements, differences between mean shifts were 0.32 V off, where 0.25 was allowed and predicting no change gives 0.44. That supports a large change's direction, and not its size. The other quantities are unchecked. No measured shift was compared for Ge. No measured shift was compared for Ho.", "limits": "There is no silicon channel, gate metal or fixed charge, and the layer was put at the interface by hand. The potentials have no explicit long-range electrostatics. PET-MAD's energies favour large dipoles more than r²SCAN's do, so it probably exaggerates differences between layers. The slab's free faces can set its gap. The melt's height is fixed by an assumed volume for each oxide, which the added thickness mostly repeats.", "note": "This is one small glass. Its step scatters from glass to glass by 0.6 to 1.2 V, depending on the layer, so only the mean of many is a prediction. A state's shares are as our DFT code divides it among the atoms, and another division would give other shares.", "caution": "Some of these results are doubtful; see the notes after them.", "zero_of_the_shifts": "The blank only adds HfO₂ to HfO₂, which should shift nothing, yet its vacuum step lies 0.26 ± 0.05 V from that of the stack with no layer, for an unknown cause. So the zero of these shifts is unsure by about that much, and those from the blank were mostly more negative than the measured ones.", "threshold_shift_of_all_cells_V": {"mean": -0.332, "standard_error": 0.077, "cells": 127, "mean_from_the_stack_with_no_layer": -0.067}, "r2SCAN": {"vacuum_step_hafnia_less_silica_eV": -1.885, "slab_gap_eV": 3.908, "highest_filled_state_shares": {"O": 0.95, "Si": 0.03, "Hf": 0.0, "Ho": 0.01, "Ge": 0.0}, "lowest_empty_state_shares": {"O": 0.4, "Si": 0.0, "Hf": 0.6, "Ho": 0.0, "Ge": 0.0}, "threshold_shift_V": 0.258, "largest_force_left_eV_per_angstrom": 0.099, "dopants": {"Ge": {"effective_coordination_number": 4.29, "oxygen_bond_angstrom": 1.802, "share_of_its_oxygens_on_Si": 0.33, "share_of_its_oxygens_on_Hf": 0.44}, "Ho": {"effective_coordination_number": 5.37, "oxygen_bond_angstrom": 2.281, "share_of_its_oxygens_on_Si": 0.35, "share_of_its_oxygens_on_Hf": 0.57}}, "Si_O_Si_bridges": 43, "oxygens_on_one_Si": 10, "O_O_bonds": 0}, "structure_from_the_learned_potentials": {"cell_angstrom": [10.5, 10.5, 29.0], "elements": "O O O Si O Si Si Si O O O O O O Si O Si Si O O O O O O Si O Si O O Si Si Si O Si O O O Si Si O O O O O O O O Si O O O Si O Si O O O O O O Si O Si O Si O Si O Si O Si O O O O O O O Hf O O O O O O Hf Hf Hf O Hf O Hf O O Hf O O O O O O O O O O Hf O O Hf O O O O Hf O Hf Hf O O O O Hf O Hf O O Hf O O O Hf Hf O O Hf Hf Hf Hf O Hf Hf O O Hf O Ho O O O Ho Ho O O O Ho Ho Ho Ge O Ge O O O O O", "tags": "101000111111111001111000110001010101111100111011101011100000001001110000112112112122122211111222121211211222112211112222212112211111212222212221111111111111111111111", "positions_angstrom": [[5.624, 7.492, 11.385], [4.009, 0.845, 5.744], [1.478, 2.196, 12.237], [4.506, 9.771, 5.859], [3.148, 3.468, 6.211], [2.521, 4.906, 6.808], [3.762, 4.961, 9.693], [8.971, 3.014, 9.323], [1.941, 8.363, 15.86], [1.201, 4.677, 12.222], [7.582, 1.17, 11.98], [9.815, 6.239, 11.749], [3.03, 6.091, 10.55], [7.598, 2.53, 14.93], [4.057, 10.426, 13.404], [4.399, 2.02, 8.104], [7.486, 9.611, 6.05], [4.015, 2.041, 9.77], [1.959, 0.562, 15.786], [2.878, 0.979, 10.317], [8.34, 8.112, 12.562], [7.993, 0.663, 5.909], [10.472, 0.589, 6.294], [8.596, 8.468, 5.636], [5.003, 8.97, 11.113], [7.682, 6.437, 10.359], [9.773, 7.464, 6.192], [3.448, 8.718, 5.148], [9.188, 4.302, 8.321], [1.806, 0.727, 11.584], [3.411, 1.947, 6.806], [6.588, 3.813, 14.346], [0.634, 7.739, 5.302], [0.337, 3.306, 11.964], [2.069, 1.305, 7.465], [3.446, 8.697, 10.772], [1.658, 7.337, 12.283], [8.746, 7.315, 11.207], [0.653, 6.122, 12.663], [7.622, 3.108, 10.212], [2.666, 6.396, 6.1], [0.243, 10.16, 8.689], [9.298, 8.483, 10.203], [3.328, 3.481, 10.101], [0.294, 6.321, 14.251], [9.349, 5.873, 6.119], [5.74, 9.712, 9.857], [2.363, 7.519, 10.827], [1.273, 7.848, 9.703], [8.902, 1.745, 8.187], [5.356, 1.977, 10.673], [9.834, 4.478, 6.833], [5.361, 5.156, 9.968], [6.735, 2.427, 11.442], [10.185, 3.06, 10.465], [1.863, 9.152, 6.988], [10.144, 7.732, 7.769], [6.03, 9.548, 5.277], [9.42, 3.087, 6.028], [0.948, 4.583, 6.982], [9.185, 1.55, 6.587], [3.348, 5.159, 8.165], [6.097, 6.577, 10.122], [7.209, 9.273, 7.613], [2.166, 7.961, 5.874], [5.206, 9.894, 12.391], [10.491, 8.602, 9.097], [6.408, 3.437, 12.732], [1.078, 0.036, 7.349], [4.611, 9.432, 7.457], [5.838, 8.989, 8.411], [5.655, 7.423, 8.8], [0.643, 4.33, 20.075], [5.834, 9.447, 18.178], [1.693, 4.262, 23.8], [0.69, 5.934, 17.986], [8.244, 7.713, 19.962], [4.132, 0.753, 23.85], [9.739, 0.847, 18.686], [3.183, 4.488, 19.517], [1.728, 2.515, 21.843], [4.59, 0.566, 16.343], [1.692, 0.762, 23.796], [6.945, 7.756, 23.801], [0.572, 0.684, 20.254], [5.57, 4.256, 22.327], [0.322, 4.259, 22.324], [8.238, 6.005, 23.424], [0.524, 7.739, 20.061], [7.054, 2.348, 19.735], [9.94, 1.0, 14.298], [1.959, 6.068, 19.665], [4.082, 9.298, 14.608], [4.135, 4.255, 23.851], [5.569, 0.754, 22.328], [9.383, 0.758, 23.852], [5.764, 7.753, 20.208], [1.73, 9.507, 21.842], [8.28, 0.674, 20.061], [9.386, 4.257, 23.85], [9.92, 3.714, 16.061], [8.556, 9.434, 18.193], [9.701, 2.51, 22.034], [3.046, 0.81, 19.755], [7.344, 5.246, 14.54], [8.236, 9.505, 23.426], [9.706, 9.51, 22.037], [4.453, 2.505, 22.037], [7.183, 9.468, 19.73], [3.597, 2.568, 17.884], [6.98, 6.007, 21.841], [9.704, 6.007, 22.031], [3.074, 7.868, 19.986], [4.516, 7.868, 18.57], [4.348, 1.429, 13.842], [10.049, 4.116, 18.044], [8.235, 2.507, 23.427], [4.455, 9.504, 22.034], [6.981, 9.501, 21.843], [6.944, 4.259, 23.797], [1.694, 7.756, 23.794], [4.588, 0.798, 18.35], [1.731, 6.004, 21.838], [9.667, 7.689, 18.486], [8.672, 5.689, 18.517], [4.455, 6.005, 22.034], [0.319, 0.76, 22.327], [5.728, 0.733, 20.199], [3.299, 9.494, 17.896], [8.79, 2.869, 18.92], [1.878, 9.603, 19.684], [2.15, 2.697, 19.635], [9.386, 7.755, 23.847], [6.213, 4.204, 20.077], [0.322, 7.756, 22.322], [5.573, 7.754, 22.327], [2.986, 6.004, 23.423], [2.985, 2.506, 23.426], [4.135, 7.754, 23.851], [7.026, 6.048, 19.667], [2.986, 9.503, 23.425], [6.978, 2.505, 21.844], [6.942, 0.756, 23.797], [1.434, 6.455, 16.1], [8.317, 9.362, 14.991], [9.046, 10.333, 12.551], [6.389, 1.75, 17.933], [9.904, 7.503, 16.422], [0.389, 10.499, 11.407], [4.26, 4.699, 17.374], [8.548, 7.07, 14.593], [2.591, 10.371, 12.723], [0.516, 9.634, 18.164], [5.746, 6.265, 18.101], [7.144, 0.467, 16.12], [3.352, 2.376, 15.414], [10.431, 9.876, 15.878], [3.13, 9.771, 16.029], [5.258, 3.726, 15.34], [9.406, 2.625, 14.736], [0.762, 2.428, 18.242], [9.688, 3.374, 13.141], [3.107, 6.601, 17.742], [9.172, 1.002, 16.776], [2.549, 4.764, 15.913]]}, "structure_after_r2SCAN": {"cell_angstrom": [10.5, 10.5, 29.0], "elements": "O O O Si O Si Si Si O O O O O O Si O Si Si O O O O O O Si O Si O O Si Si Si O Si O O O Si Si O O O O O O O O Si O O O Si O Si O O O O O O Si O Si O Si O Si O Si O Si O O O O O O O Hf O O O O O O Hf Hf Hf O Hf O Hf O O Hf O O O O O O O O O O Hf O O Hf O O O O Hf O Hf Hf O O O O Hf O Hf O O Hf O O O Hf Hf O O Hf Hf Hf Hf O Hf Hf O O Hf O Ho O O O Ho Ho O O O Ho Ho Ho Ge O Ge O O O O O", "tags": "101000111111111001111000110001010101111100111011101011100000001001110000112112112122122211111222121211211222112211112222212112211111212222212221111111111111111111111", "positions_angstrom": [[5.697, 7.394, 11.35], [4.009, 0.845, 5.744], [1.493, 2.147, 12.204], [4.506, 9.771, 5.859], [3.148, 3.468, 6.211], [2.521, 4.906, 6.808], [3.776, 4.926, 9.678], [8.987, 3.002, 9.288], [1.846, 8.474, 15.468], [1.256, 4.622, 12.105], [7.558, 1.17, 11.903], [9.952, 6.191, 11.386], [3.082, 6.083, 10.522], [7.544, 2.564, 14.694], [4.145, 10.419, 13.226], [4.399, 2.02, 8.104], [7.486, 9.611, 6.05], [3.993, 2.023, 9.74], [1.898, 0.668, 15.434], [2.852, 0.954, 10.247], [8.377, 7.96, 12.396], [7.993, 0.663, 5.909], [10.472, 0.589, 6.294], [8.596, 8.468, 5.636], [5.096, 8.877, 11.066], [7.716, 6.36, 10.188], [9.773, 7.464, 6.192], [3.448, 8.718, 5.148], [9.188, 4.302, 8.321], [1.808, 0.68, 11.522], [3.411, 1.947, 6.806], [6.557, 3.857, 14.137], [0.634, 7.739, 5.302], [0.369, 3.263, 11.858], [2.069, 1.305, 7.465], [3.539, 8.66, 10.707], [1.712, 7.303, 12.22], [8.787, 7.23, 11.016], [0.667, 6.077, 12.45], [7.635, 3.114, 10.153], [2.666, 6.396, 6.1], [0.243, 10.16, 8.689], [9.276, 8.506, 10.122], [3.313, 3.46, 10.102], [0.18, 6.296, 13.995], [9.349, 5.873, 6.119], [5.828, 9.69, 9.858], [2.422, 7.516, 10.77], [1.317, 7.872, 9.67], [8.902, 1.745, 8.187], [5.353, 1.935, 10.595], [9.834, 4.478, 6.833], [5.382, 5.091, 9.902], [6.724, 2.417, 11.338], [10.243, 2.985, 10.366], [1.863, 9.152, 6.988], [10.144, 7.732, 7.769], [6.03, 9.548, 5.277], [9.42, 3.087, 6.028], [0.948, 4.583, 6.982], [9.185, 1.55, 6.587], [3.348, 5.159, 8.165], [6.124, 6.504, 10.051], [7.209, 9.273, 7.613], [2.166, 7.961, 5.874], [5.332, 9.801, 12.332], [10.521, 8.607, 9.073], [6.368, 3.493, 12.544], [1.078, 0.036, 7.349], [4.611, 9.432, 7.457], [5.838, 8.989, 8.411], [5.655, 7.423, 8.8], [0.654, 4.425, 19.637], [5.829, 9.555, 17.693], [1.714, 4.358, 23.335], [0.678, 6.057, 17.585], [8.23, 7.826, 19.517], [4.152, 0.849, 23.384], [9.748, 0.972, 18.244], [3.184, 4.605, 19.079], [1.749, 2.612, 21.378], [4.517, 0.718, 15.967], [1.712, 0.858, 23.331], [6.965, 7.853, 23.335], [0.586, 0.799, 19.801], [5.59, 4.352, 21.861], [0.342, 4.355, 21.859], [8.258, 6.102, 22.959], [0.543, 7.854, 19.629], [7.061, 2.456, 19.278], [9.9, 1.001, 13.949], [1.984, 6.182, 19.223], [4.151, 9.3, 14.452], [4.155, 4.351, 23.385], [5.59, 0.851, 21.862], [9.403, 0.854, 23.387], [5.765, 7.861, 19.738], [1.751, 9.603, 21.377], [8.286, 0.777, 19.606], [9.406, 4.353, 23.385], [9.892, 3.766, 15.734], [8.54, 9.547, 17.732], [9.722, 2.606, 21.569], [3.051, 0.906, 19.343], [7.31, 5.276, 14.352], [8.256, 9.601, 22.96], [9.726, 9.606, 21.571], [4.473, 2.601, 21.572], [7.177, 9.581, 19.258], [3.566, 2.683, 17.49], [7.0, 6.104, 21.376], [9.724, 6.104, 21.566], [3.098, 7.957, 19.548], [4.523, 7.965, 18.104], [4.412, 1.454, 13.534], [10.053, 4.233, 17.662], [8.255, 2.603, 22.962], [4.475, 9.6, 21.569], [7.001, 9.598, 21.378], [6.965, 4.355, 23.332], [1.714, 7.852, 23.329], [4.572, 0.93, 17.93], [1.751, 6.1, 21.373], [9.661, 7.806, 18.083], [8.659, 5.796, 18.088], [4.475, 6.101, 21.569], [0.339, 0.857, 21.862], [5.744, 0.821, 19.748], [3.262, 9.592, 17.511], [8.797, 2.976, 18.507], [1.879, 9.704, 19.243], [2.154, 2.791, 19.184], [9.406, 7.851, 23.382], [6.207, 4.306, 19.622], [0.342, 7.852, 21.857], [5.593, 7.85, 21.862], [3.006, 6.1, 22.957], [3.005, 2.603, 22.96], [4.155, 7.85, 23.386], [7.012, 6.148, 19.198], [3.006, 9.6, 22.959], [6.998, 2.602, 21.379], [6.962, 0.852, 23.332], [1.433, 6.534, 15.72], [8.289, 9.432, 14.635], [8.968, 10.242, 12.336], [6.378, 1.862, 17.501], [9.874, 7.627, 16.055], [0.408, 10.426, 11.368], [4.233, 4.784, 16.944], [8.482, 7.086, 14.393], [2.66, 10.307, 12.598], [0.497, 9.742, 17.741], [5.731, 6.354, 17.643], [7.098, 0.494, 15.745], [3.315, 2.443, 15.017], [10.39, 9.93, 15.49], [3.033, 9.857, 15.693], [5.207, 3.79, 15.09], [9.355, 2.587, 14.505], [0.761, 2.522, 17.811], [9.67, 3.411, 12.957], [3.099, 6.712, 17.29], [9.138, 1.126, 16.339], [2.514, 4.836, 15.535]]}, "notes_on_the_results": {"known_limit": "Where our DFT code holds a lanthanide's 4f shell in the core, it uses pslibrary's PAW files with an added f projector. That projector was set by agreement with VASP, so a repeat in VASP isn't wholly independent. "}, "run_times": ["melt and quench of 2 cells with the learned potential PET-MAD, 64 runs (165 atoms): 2,125 to 6,753 s each on 4 vCPUs (AMD EPYC, Intel Xeon).", "r²SCAN relaxation in our DFT code, 128 runs (165 atoms): 125 to 867 s each on 16 vCPUs (AMD EPYC, Intel Xeon).", "HSE06 single point in our DFT code, 4 runs (165 atoms): 452 to 1,089 s each on 16 vCPUs (AMD EPYC, Intel Xeon)."]}